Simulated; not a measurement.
{"step": "CH2CHC* → CHCHC* + H*", "face": "Al₃Ta(110)", "about": "Part of a network of reactions for the thermal atomic layer deposition of Al3Ta on itself. The slab was cut from the crystal at rev-vdW-DF2's lattice (a = 3.846, c = 8.550 Å), and is 8.1 Å thick, with its lowest 57% of atoms held and Al outermost. In rev-vdW-DF2 it had the lowest surface energy of 23 endings of 9 low-index faces that aren't polar, each in its smallest cell, at chemical potentials midway between those of the film's equilibria with its two neighbouring solids. In rev-vdW-DF2's tests of this slab with Cl, CO and an adatom, a finer k-mesh than the energies' moved an energy of adsorption by up to 0.01 eV (0.7%), a wider cell (where the site was the same) by 0.01 eV (0.6%), and more held layers by 0.04 eV (2.3%), where the percentages are of those energies' mean size.", "method": "Plane-wave PAW DFT in our DFT code. rev-vdW-DF2 made the structures and vibrations, from starts that learned potentials proposed, and r²SCAN+rVV10, optB88-vdW and RPBE are single points on those structures. optB88-vdW is close kin to rev-vdW-DF2, so their agreement shows little, and RPBE has no dispersion, so it binds large fragments too weakly. A star marks what is adsorbed. Each fragment is alone in its cell on a clean face, where a film that grows is crowded and rough. Energies are electronic, with no zero-point energy unless they say so. The slab is Al66Ta18, with its lowest 48 atoms held, in a cell of 1.40 nm² by 25 Å, with a dipole correction. Its k-mesh is 2×2 shifted for structures and 3×3 for energies, which are extrapolated from a Gaussian smearing of 0.2 eV. Each energy had a search for lower electronic states. rev-vdW-DF2's also tested for a magnet, and the other methods have spin only where it found one. Wavenumbers are with the slab held still, so by the reduced mass the stretch of a bond to one of its atoms is too low, by up to about half where that atom is much the lighter. Reactants and products are each at their lowest found, and apart, from runs that aren't among those timed here. Atoms count as bonded within 1.22 times the sum of their covalent radii plus 0.1 Å, and hollows of different stacking aren't told apart.", "search": "The learned potential PET-MAD began 18 scans and 40 guesses with the bonds half made, and refined the lowest, which it also tried at 24 other places. Another learned potential climbed from 32 copies of the lowest tops. DFT tried 3 of the lowest paths, and a lower one may exist. Moves between sites and conformers are taken to be faster than the step. One calculator jumped between all these structures, which is the likely cause of any warning on its trajectory's energy.", "known_errors": ["Against 15 barriers of small molecules on Ru, Rh, Ir and NiAl, derived from measurements (three are those of functionals that match molecular beams, one of them RPBE), the mean absolute error was 0.41 eV (46% of the mean size) in rev-vdW-DF2, 0.50 (55%) in r²SCAN+rVV10, 0.35 (39%) in optB88-vdW and 0.16 (18%) in RPBE. On average rev-vdW-DF2 put the 7 from the gas 0.56 eV (77%) too low, the 5 splittings on the surface 0.29 eV (31%) too low and the 3 recombinations 0.28 eV (22%) too high. In rev-vdW-DF2, 29 differences between them of over 0.2 eV (0.87 on average) were 58% off, and 86% had the right sign. So rev-vdW-DF2 missed our pass mark (0.2 eV and 25%, with differences under 50% off and 85% right in sign). RPBE met it. Trends between faces are barely tested. No measured case had a halogen, a precursor or a large ligand, or was on Mo or a silicide.", "A random 162 steps were searched again on PET-MAD alone, about three times as hard and from another seed. In rev-vdW-DF2 its top was over 0.1 eV lower (about 14% of a typical barrier) in 24, and that much higher in 11. Only 10 of the lower ones were converged saddles that lead to the products, and those were at most 0.5 eV lower.", "As a test of the program alone, VASP made r²SCAN+rVV10 single points on the same structures for 1099 steps of smaller fragments without spin. Its barriers differed from our DFT code's by a mean 0.004 eV (0.6% of their mean size), and by at most 0.03."], "outcome": "The top is a saddle that was converged on DFT's forces, with a negative curvature along its mode. DFT relaxations from its two sides gave the structures before and after it. Those could stop at 0.05 eV/Å, so either may be a shelf and no true minimum.", "top_above_the_reactants_eV": {"rev-vdW-DF2": 1.21, "r²SCAN+rVV10": 1.3, "optB88-vdW": 1.21, "RPBE": 1.2, "range": "0.10 eV, 8% of their mean size (0.09 eV without RPBE)"}, "reaction_energy_eV": {"rev-vdW-DF2": 0.3, "r²SCAN+rVV10": 0.35, "optB88-vdW": 0.28, "RPBE": 0.29, "range": "0.07 eV, 23% of their mean size (0.07 eV without RPBE)", "signs": "agree"}, "rates": {"about": "By transition-state theory, at kT/h over the highest in free energy of the top and the two sides, with no tunnelling, diffusion or count of equivalent paths. Where two fragments meet, a constant is per site, and is to be multiplied by both coverages. The adsorbate's atoms vibrate harmonically on a rigid slab, with imaginary modes and those under 50 cm⁻¹ raised to that, which understates the entropy of what is loosely bound.", "°C": [200, 300, 400], "forward": {"rev-vdW-DF2_zero_point_change_to_the_top_eV": -0.18, "rev-vdW-DF2_prefactor_over_the_top_at_300_°C_per_s": "6.7e+12", "log10_rate_constant_per_s": {"rev-vdW-DF2": [1.8, 3.8, 5.2], "r²SCAN+rVV10": [0.8, 3.0, 4.5], "optB88-vdW": [1.8, 3.7, 5.2], "RPBE": [1.9, 3.8, 5.2], "range": [1.1, 0.8, 0.7], "range_without_RPBE": [1.0, 0.8, 0.7]}}, "backward": {"rev-vdW-DF2_zero_point_change_to_the_top_eV": -0.05, "rev-vdW-DF2_prefactor_over_the_top_at_300_°C_per_s": "9.8e+12", "log10_rate_constant_per_s": {"rev-vdW-DF2": [3.7, 5.3, 6.5], "r²SCAN+rVV10": [3.3, 5.1, 6.3], "optB88-vdW": [3.4, 5.1, 6.3], "RPBE": [3.7, 5.4, 6.6], "range": [0.4, 0.3, 0.3], "range_without_RPBE": [0.4, 0.2, 0.2]}}}, "in_rev-vdW-DF2": {"apart": {"CH2CHC*": "C to 2 Al and 1 Ta; C to 1 Ta; C to 1 Al", "CHCHC*": "C to 2 Al and 1 Ta; C to 2 Al", "H*": "H to 2 Al"}, "along_the_path": {"before": {"eV_against_the_top_on_the_structures_mesh": -0.97, "parting_C4–H5_Å": 1.12, "bonded": "C to 2 Al and 1 Ta; C to 1 Al"}, "top": {"eV_against_the_top_on_the_structures_mesh": 0.0, "parting_C4–H5_Å": 1.79, "bonded": "C to 2 Al and 1 Ta; C to 1 Al; H to 2 Al"}, "after": {"eV_against_the_top_on_the_structures_mesh": -0.2, "parting_C4–H5_Å": 2.64, "bonded": "C to 2 Al and 1 Ta; C to 1 Al; H to 2 Al"}}, "at_the_top": {"bonds_to_the_slab_Å": {"C1–Al(s)": [2.0, 2.04], "C1–Ta(s)": [2.19], "C4–Al(s)": [2.01], "H5–Al(s)": [1.78, 1.95]}, "own_bonds_Å": {"C1–C2": 1.44, "C2–H3": 1.1, "C2–C4": 1.4, "C4–H6": 1.1}, "bader_charge_e": -2.87, "bader_charges_e": {"C1": -1.63, "C2": -0.03, "H3": 0.01, "C4": -0.63, "H5": -0.6, "H6": 0.01}, "work_function_eV": {"clean": 4.01, "with_it": 4.1}, "d_band_centre_of_the_bonded_atoms_when_clean_eV": 0.47, "largest_move_of_a_slab_atom_Å": 0.3, "wavenumbers_cm-1": "663i 172 275 363 400 446 485 633 682 711 850 931 1032 1174 1239 1339 2958 3008", "structure_Å": "C1 0.00 0.00 0.74; C2 -0.52 -0.59 1.94; H3 -0.40 -0.03 2.88; C4 -1.08 -1.87 1.99; H5 0.28 -2.84 1.35; H6 -1.36 -2.24 2.98; Ta(s) 0.05 -0.83 -1.29; Al(s) -1.40 1.33 0.05; Al(s) 1.44 1.27 0.15; Al(s) -1.33 -2.86 0.26; Al(s) 1.46 -3.01 0.03"}}, "run_times": ["a search for a fragment's poses with the learned potential PET-MAD (90 atoms): 1,189 s on 16 vCPUs (Intel Xeon).", "a search for a step's saddles with the learned potential PET-MAD (90 atoms): 1,155 s on 16 vCPUs (Intel Xeon).", "rev-vdW-DF2 search for a saddle and its ends in our DFT code, with the learned potential PET-MAD choosing the steps (90 atoms): 1,025 s on 16 vCPUs (Intel Xeon).", "rev-vdW-DF2 relaxation of a slab in our DFT code (84 atoms): 35 s on 16 vCPUs (AMD EPYC).", "rev-vdW-DF2 single point on a slab in our DFT code, with a search for lower electronic states, 3 runs (84 to 90 atoms): 18 to 462 s each on 16 vCPUs (AMD EPYC, Intel Xeon).", "r²SCAN+rVV10 single point on a slab in our DFT code, with a search for lower electronic states, 2 runs (84 to 90 atoms): 126 to 442 s each on 16 vCPUs (AMD EPYC, Intel Xeon).", "optB88-vdW single point on a slab in our DFT code, with a search for lower electronic states, 2 runs (84 to 90 atoms): 29 to 65 s each on 16 vCPUs (AMD EPYC).", "RPBE single point on a slab in our DFT code, with a search for lower electronic states, 2 runs (84 to 90 atoms): 28 to 50 s each on 16 vCPUs (AMD EPYC).", "searches for saddles and their ends with a learned potential, and not DFT (90 atoms): 14 s on one shared H100.", "rev-vdW-DF2 force constants of an adsorbate by finite differences in our DFT code (90 atoms): 587 s on 16 vCPUs (AMD EPYC)."]}